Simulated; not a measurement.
{"formula": "CuPN2", "space_group": "I-42d", "property": "lattice thermal conductivity", "of": {"temperature_K": 600}, "method": {"name": "the phonons' Boltzmann equation with three-phonon, four-phonon and isotope scattering, and wave-like tunnelling between branches, on forces from r²SCAN", "program": "The DFT code, phono3py 4.13 and FourPhonon 1.3, with our own scripts for the force constants", "known_error": "In our test of r²SCAN near 300 K on 7 crystals with such strongly damped phonons, it was typically a factor of 1.4 from the measured value, and mostly too low."}, "notes": ["The crystal is taken as perfectly ordered, and any mixing of its elements on one kind of site, as in a solid solution, would usually lower the conductivity, and greatly if their masses differ widely.", "The conductivity is a mean over directions, for the perfect lattice as it is at 0 K, whether or not that survives to this temperature.", "The force constants were fitted to the forces in 140 randomly displaced supercells, with Born charges found by perturbation theory with r²SCAN.", "The strongest bonds set the cubic forces' share, which says little of a loosely held atom.", "The carriers' medians are weighted by the heat that each mode carries, and that of the free path needn't be the product of the other two. These medians follow whichever modes still carry the heat, so more scattering can raise them.", "Branches are counted from the lowest at each wavevector.", "The phonons' mesh has 1,210 wavevectors, and a listed mode's share of the heat is that of all its equivalent wavevectors together. The modes nearest Γ also stand for the longer waves that the mesh misses, so their shares, and those of the lowest frequencies, depend on the mesh. The four-phonon rates are sampled at random, so the lifetime and share of a mode that is scattered mostly that way can be far off.", "Tunnelling between branches is in the conductivity, and is left out of the shares of the heat and of the medians. Tunnelling isn't calculated again for any figure in grains, with one isotope or without four-phonon scattering.", "The grains' walls are taken to scatter every phonon.", "Wavevectors q are in the reciprocal axes of the conventional cell.", "The remaining notes are on the crystal's structure and ground state.", "The gap in r²SCAN is typically 20 to 30% too narrow, by our tests."], "caution": "Some of these results are doubtful; see the notes after them.", "values": {"conductivity_W_per_m_K": 6.3, "conductivity_by_axis_W_per_m_K": {"a": 5.7, "b": 5.7, "c": 7.5}, "isotopically_pure_conductivity_W_per_m_K": 6.3, "conductivity_in_100_nm_grains_W_per_m_K": 3.6, "lattice_thermal_diffusivity_mm2_per_s": 1.7, "isochoric_heat_capacity_MJ_per_m3_K": 3.74, "heat_carriers": {"median_free_path_nm": 100, "median_speed_km_per_s": 4.1, "median_lifetime_ps": 23, "percent_of_heat_capacity_that_carries_half_the_heat": 0.18}, "frequency_below_which_heat_is_carried_cm-1": {"50%": 52, "90%": 398}, "percent_of_heat_by_frequency_cm-1": {"0 to 50": 36, "50 to 100": 41, "100 to 150": 3, "150 to 200": 1, "200 to 250": 2, "250 to 300": 3, "300 to 350": 3, "350 to 400": 2, "400 to 450": 2, "450 to 500": 3, "over 500": 5}, "percent_of_heat_by_branch": {"1": 30, "2": 35, "3": 14, "4": 0, "5": 0, "6": 0, "7 to 24": 20}, "modes_that_carry_the_most_heat": [{"branch": 2, "at": "q = (1/11, 0, 0)", "equivalent_wavevectors": 4, "frequency_cm-1": 33, "speed_km_per_s": 4.7, "lifetime_ps": 110, "percent_of_heat": 12.1}, {"branch": 1, "at": "q = (1/11, 0, 1/5)", "equivalent_wavevectors": 8, "frequency_cm-1": 42, "speed_km_per_s": 3.8, "lifetime_ps": 54, "percent_of_heat": 8.2}, {"branch": 3, "at": "q = (1/11, 0, 0)", "equivalent_wavevectors": 4, "frequency_cm-1": 51, "speed_km_per_s": 7.2, "lifetime_ps": 26, "percent_of_heat": 6.7}, {"branch": 1, "at": "q = (0, 0, 1/5)", "equivalent_wavevectors": 2, "frequency_cm-1": 41, "speed_km_per_s": 4.5, "lifetime_ps": 62, "percent_of_heat": 4.2}, {"branch": 2, "at": "q = (0, 0, 1/5)", "equivalent_wavevectors": 2, "frequency_cm-1": 41, "speed_km_per_s": 4.5, "lifetime_ps": 62, "percent_of_heat": 4.2}, {"branch": 2, "at": "q = (1/11, 1/11, 1/5)", "equivalent_wavevectors": 8, "frequency_cm-1": 54, "speed_km_per_s": 3.9, "lifetime_ps": 28, "percent_of_heat": 4.0}, {"branch": 2, "at": "q = (1/11, 0, 1/5)", "equivalent_wavevectors": 8, "frequency_cm-1": 52, "speed_km_per_s": 4.3, "lifetime_ps": 20, "percent_of_heat": 3.7}, {"branch": 3, "at": "q = (0, 0, 1/5)", "equivalent_wavevectors": 2, "frequency_cm-1": 67, "speed_km_per_s": 6.5, "lifetime_ps": 22, "percent_of_heat": 3.3}], "heat_capacity_weighted_anharmonic_linewidth_percent_of_frequency": 4.8, "cubic_forces_at_classical_thermal_displacements_percent_of_harmonic": 20, "four_phonon_percent_of_heat_carrying_phonons_scattering": 27, "tunnelling_percent_of_conductivity": 8}, "structure": {"cell": {"a": 4.461, "c": 7.692}, "sites": [["Cu", "4a", 0, 0, 0], ["P", "4b", 0, 0, 0.5], ["N", "8d", 0.3341, 0.25, 0.125]], "relaxed_in": "r²SCAN", "starting_structure": "a calculated one from the Materials Project"}, "ground_state": {"method": "r²SCAN", "program": "dft", "energy_above_hull_meV_per_atom": 16, "magnetic_order": "none"}, "notes_on_the_results": {"notes": ["The conductivity would be 41% higher without four-phonon scattering, and unchanged in the relaxation-time approximation.", "Our own correction for the longest sound waves, which phono3py's mesh samples poorly, gives 20% of the conductivity.", "At 600 K its phonons are strongly damped. Heat then also shifts their frequencies, which is left out, and can change the value by a third or more.", "A separate calculation of its harmonic spectrum, by frozen waves, found no imaginary mode at its own wavevectors."]}, "run_times": {"this_property": ["Drawing of randomly displaced supercells: 2 s on 4 vCPUs (AMD EPYC).", "r²SCAN single point, 144 runs: from 6 s (24 atoms, 9 k-points) to 22 s (40 atoms, 12 k-points) on 4 vCPUs (AMD EPYC), summing to 30 min.", "r²SCAN DFPT permittivity and Born charges with their ground state (8 atoms, 200 k-points, further k-points of its own for the field's response): 12 s on 4 vCPUs (AMD EPYC).", "phono3py and FourPhonon, phonon Boltzmann transport with three-phonon scattering and randomly sampled four-phonon processes, after a fit of force constants to given forces (8 atoms, 1,210 three-phonon q-points): 2.5 min on 16 vCPUs (Intel Xeon).", "Together these used 2.7 vCPU-hours."]}}